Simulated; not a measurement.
{"formula": "Hf3Al7", "space_group": "C2/m", "property": "Bader charges", "method": {"name": "r²SCAN, with Bader's analysis of the density", "program": "our DFT code", "known_error": "In our tests on over 100 crystals, our DFT code's and VASP's mean charges of an element differed by 0.01 e in the median, and by about 0.3 e at most, in perchlorates, where our DFT code's match a calculation with all the electrons."}, "notes": ["Sites are numbered by element in the order of the structure's list, and are given only where an element's atoms differ by 0.05 e or more.", "A Bader charge is not an oxidation state: in a salt it's usually smaller, and in an alloy it also counts how the atoms share the space.", "Our own script averages the atoms' charges, and gives any maximum of the density on a bond between two like atoms of a non-metal or metalloid to those atoms.", "Electrons between the atoms, as in an electride, count as an atom's unless the density has a maximum there.", "The values leave out spin–orbit coupling."], "values": {"mean_charges_e": {"Hf": 0.7, "Al": -0.3}, "charges_of_unlike_sites_e": {"Hf1": 0.81, "Hf2": 0.65, "Al1": -0.35, "Al2": -0.29, "Al3": -0.32, "Al4": -0.27}, "mean_basin_volumes_Å3": {"Hf": 17.2, "Al": 17.3}}, "structure": {"cell": {"a": 15.025, "b": 4.005, "c": 5.814, "beta": 99.62}, "sites": [["Hf", "2a", 0, 0, 0], ["Hf", "4i", 0.1886, 0, 0.5928], ["Al", "2c", 0, 0, 0.5], ["Al", "4i", 0.2056, 0, 0.1003], ["Al", "4i", 0.3955, 0, 0.7113], ["Al", "4i", 0.4029, 0, 0.2035]], "relaxed_in": "r²SCAN", "starting_structure": "a calculated one from the Alexandria database"}, "ground_state": {"method": "r²SCAN", "program": "our DFT code", "energy_above_hull_meV_per_atom": 44, "magnetic_order": "none"}, "run_times": {"this_property": ["Our DFT code, r²SCAN single point with Bader charges (10 atoms, 576 k-points): 15 s on 16 vCPUs (AMD EPYC)."]}}